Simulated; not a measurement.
{"formula": "YIrCuGe2", "space_group": "I-4m2", "property": "plasma frequency and Fermi velocity", "method": {"name": "r²SCAN", "program": "The DFT code and BoltzTraP2 26.3.1", "known_error": "In our tests on 28 metals, its plasma frequencies missed the measured ones by 13% in the median and were mostly too high, most of all in the magnets Fe and FeSn, at 1.7 and 2.6 times the measured."}, "notes": ["BoltzTraP2 interpolated the bands from 210 irreducible k-points. The sums over the Fermi surface are at 300 K, without spin–orbit coupling. The plasma frequency is Drude's, unscreened. All electrons are taken to have one mean free path λ, which isn't calculated. Correlations that make electrons heavier are left out."], "values": {"plasma_frequency_eV": 4.49, "rms_fermi_velocity_1e5_m_per_s": 4.25, "resistivity_times_mean_free_path_1e-16_ohm_m2": 12.8, "lowest_plasma_frequency_eV": 3.84, "highest_plasma_frequency_eV": 5.55, "resistivity_times_mean_free_path_along_best_axis_1e-16_ohm_m2": 8.82, "resistivity_times_mean_free_path_along_worst_axis_1e-16_ohm_m2": 16.5}, "structure": {"cell": {"a": 4.106, "c": 10.252}, "sites": [["Y", "2a", 0, 0, 0], ["Ir", "2c", 0, 0.5, 0.25], ["Cu", "2d", 0, 0.5, 0.75], ["Ge", "4e", 0, 0, 0.3793]], "relaxed_in": "r²SCAN", "starting_structure": "a calculated one from the Alexandria database"}, "ground_state": {"method": "r²SCAN", "program": "dft", "energy_above_hull_meV_per_atom": 88, "magnetic_order": "none"}, "notes_on_the_results": {"notes": ["The plasma frequency is 3.84 eV in the ab plane and 5.55 along c, with a root mean square of 4.49. On their own k-mesh, these sums have 0.74 states per eV and atom at the Fermi level.", "The resistivity times λ is 16.5 × 10⁻¹⁶ Ω m² in the ab plane and 8.82 along c, with a harmonic mean of 12.8."]}, "run_times": {"this_property": ["r²SCAN single point with band energies, 3 runs (5 atoms, 512 k-points): from 17 s (bands at 210 k-points) to 35 s (bands at 320 k-points) on 4 vCPUs (AMD EPYC), summing to 70 s.", "BoltzTraP2, band interpolation and Boltzmann transport, 2 runs (5 atoms, 4 bands): 5 s (89 irreducible k-points) and 6 s (210 irreducible k-points) on 4 vCPUs (AMD EPYC).", "Together these used 5.4 vCPU-minutes."]}}